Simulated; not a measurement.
{"formula": "YAuIn", "space_group": "P-62m", "property": "shifts of the vibrations at Γ with pressure", "method": {"name": "harmonic modes at Γ, from force constants by perturbation theory in r²SCAN, in cells with 2% less and more volume, with the shape and atoms relaxed", "program": "The DFT code, with our own scripts for the modes and their slopes", "known_error": "In our only test on a metal, Sb, the slope was nearly twice the measured one, while in 14 insulators without moments, half of 62 measured slopes, all under 10 cm⁻¹ per GPa, were met within 0.4."}, "notes": ["A Grüneisen parameter is −d ln ν/d ln V, and a slope is that times the frequency over the bulk modulus, both at zero pressure and 0 K.", "In our tests, two codes' Grüneisen parameters differed by up to 0.15 for lines above 170 cm⁻¹, and mostly by up to 0.4 for those from 90 to 150, and none under 90 was compared. For a line near 90 cm⁻¹ that pressure softens fast, they were −5.9 and −4.4.", "In our tests on 20 non-magnetic metals in r²SCAN, 1.5 times the k-points along each axis changed the highest line's Grüneisen parameter by 3% or less in 18, and by 10 and 14% in the other two.", "The k-points can move a metal's low modes far: in our tests a denser mesh raised one by half in one metal, and made a large imaginary one real in another.", "The values leave out spin–orbit coupling."], "caution": "Some of these results are doubtful; see the notes after them.", "structure": {"cell": {"a": 7.756, "c": 3.935}, "sites": [["Y", "3f", 0.4033, 0, 0], ["Au", "1a", 0, 0, 0], ["Au", "2d", "1/3", "2/3", 0.5], ["In", "3g", 0.7378, 0, 0.5]], "relaxed_in": "r²SCAN", "starting_structure": "a measured one from the Crystallography Open Database"}, "values": {"highest_mode_slope_cm-1_per_GPa": 3.4, "highest_mode_gruneisen_parameter": 1.85, "least_gruneisen_parameter_of_modes_from_50_cm-1": 1.85, "modes": [{"frequency_cm-1": 69, "symmetry": "A2″", "allowed_in": "infrared", "gruneisen_parameter": 2.0, "slope_cm-1_per_GPa": 1.5, "kinetic_energy_and_motion": "Au 82%, In 18%"}, {"frequency_cm-1": 70, "symmetry": "E′", "allowed_in": "Raman and infrared", "gruneisen_parameter": 1.9, "slope_cm-1_per_GPa": 1.4, "kinetic_energy_and_motion": "Au 75%, In 22%"}, {"frequency_cm-1": 73, "symmetry": "A1″", "allowed_in": "neither Raman nor infrared", "gruneisen_parameter": 2.7, "slope_cm-1_per_GPa": 2.1, "kinetic_energy_and_motion": "Au 100%"}, {"frequency_cm-1": 84, "symmetry": "E′", "allowed_in": "Raman and infrared", "gruneisen_parameter": 2.0, "slope_cm-1_per_GPa": 1.8, "kinetic_energy_and_motion": "Au 87%"}, {"frequency_cm-1": 91, "symmetry": "A2′", "allowed_in": "neither Raman nor infrared", "gruneisen_parameter": 2.1, "slope_cm-1_per_GPa": 2.1, "kinetic_energy_and_motion": "In 73%, Y 27%"}, {"frequency_cm-1": 100, "symmetry": "A1′", "allowed_in": "Raman", "gruneisen_parameter": 2.1, "slope_cm-1_per_GPa": 2.2, "kinetic_energy_and_motion": "Y 56%, In 44%"}, {"frequency_cm-1": 103, "symmetry": "E″", "allowed_in": "Raman", "gruneisen_parameter": 2.2, "slope_cm-1_per_GPa": 2.4, "kinetic_energy_and_motion": "In 82%, Y 18%"}, {"frequency_cm-1": 120, "symmetry": "A2″", "allowed_in": "infrared", "gruneisen_parameter": 2.4, "slope_cm-1_per_GPa": 3.1, "kinetic_energy_and_motion": "Au 51%, Y 41%"}, {"frequency_cm-1": 121, "symmetry": "E′", "allowed_in": "Raman and infrared", "gruneisen_parameter": 2.3, "slope_cm-1_per_GPa": 2.9, "kinetic_energy_and_motion": "Au 51%, In 31%, Y 18%"}, {"frequency_cm-1": 121, "symmetry": "E″", "allowed_in": "Raman", "gruneisen_parameter": 2.2, "slope_cm-1_per_GPa": 2.9, "kinetic_energy_and_motion": "Y 82%, In 18%"}, {"frequency_cm-1": 126, "symmetry": "E′", "allowed_in": "Raman and infrared", "gruneisen_parameter": 2.5, "slope_cm-1_per_GPa": 3.3, "kinetic_energy_and_motion": "Y 75%, In 17%"}, {"frequency_cm-1": 141, "symmetry": "E′", "allowed_in": "Raman and infrared", "gruneisen_parameter": 2.2, "slope_cm-1_per_GPa": 3.4, "kinetic_energy_and_motion": "In 66%, Au 25%"}, {"frequency_cm-1": 150, "symmetry": "A2″", "allowed_in": "infrared", "gruneisen_parameter": 2.1, "slope_cm-1_per_GPa": 3.4, "kinetic_energy_and_motion": "In 46%, Y 36%, Au 18%"}, {"frequency_cm-1": 159, "symmetry": "E′", "allowed_in": "Raman and infrared", "gruneisen_parameter": 2.0, "slope_cm-1_per_GPa": 3.4, "kinetic_energy_and_motion": "Y 66%, In 30%"}, {"frequency_cm-1": 167, "symmetry": "A1′", "allowed_in": "Raman", "gruneisen_parameter": 1.9, "slope_cm-1_per_GPa": 3.5, "kinetic_energy_and_motion": "In 56%, Y 44%"}, {"frequency_cm-1": 172, "symmetry": "A2′", "allowed_in": "neither Raman nor infrared", "gruneisen_parameter": 1.85, "slope_cm-1_per_GPa": 3.4, "kinetic_energy_and_motion": "Y 73%, In 27%"}], "bulk_modulus_GPa": 93, "percent_change_of_axes_for_1_percent_of_volume": {"a": 0.28, "c": 0.45}}, "ground_state": {"method": "r²SCAN", "program": "dft", "energy_above_hull_meV_per_atom": 0, "magnetic_order": "none"}, "notes_on_the_results": {"notes": ["If it's really a metal, free electrons largely hide the infrared lines.", "A separate calculation of its harmonic spectrum, by frozen waves, found no imaginary mode at its own wavevectors.", "The remaining notes are on the crystal's structure and ground state.", "Learned potentials relaxed some other structures of this formula and put them higher, and DFT didn't calculate them, so one may still be lower."]}, "run_times": {"this_property": ["r²SCAN relaxation in a fixed cell, 5 runs (9 atoms, 637 k-points): from 10 s (1 step) to 20 s (3 steps) on 16 vCPUs (AMD EPYC), summing to 80 s.", "r²SCAN DFPT Γ-point phonons with their ground state, 3 runs (9 atoms, 637 k-points): 16 to 17 min each on 16 vCPUs (AMD EPYC), summing to 49 min.", "Together these used 13 vCPU-hours."]}}